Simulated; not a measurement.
{"formula": "MgCrF6", "space_group": "R-3", "property": "electronic permittivity and Born charges", "method": {"name": "HSE06 perturbation theory, with the ions held, on the structure from r²SCAN+U (U = 1 eV on Cr), in its magnetic order", "program": "dft", "known_error": "In our tests of HSE06 on 15 magnetic insulators, beside four in which it gave no value or didn't finish, the electronic permittivity was typically 6% from the measured one, and no crystal's mean error was much over 10%, except in two compounds of Eu, whose values were 20 and 51% too high."}, "notes": ["The indices and the reflectance, at normal incidence, hold well below the gap and above the vibrations, and the polarisability is by Clausius and Mossotti's relation. A single permittivity is a mean over directions, and the single index and the reflectance follow from the mean electronic permittivity. The principal indices are listed lowest first, and the birefringence is their spread.", "Tensors have x along a and y in the plane of a and b, and a Born tensor is that of the atom at its site's listed position, with a row for each direction of the field.", "The structure's stability wasn't tested in HSE06.", "The remaining notes are on the crystal's structure and ground state.", "In our tests on five chlorides and bromides, the gap in r²SCAN with a U was up to 1.5 eV too narrow. We have tested no fluoride, whose gap may be several eV too narrow.", "r²SCAN+U can choose the wrong magnetic order, or give one to a crystal that really has none."], "caution": "Some of these results are doubtful; see the notes after them.", "structure": {"cell": {"a": 5.018, "c": 13.209}, "sites": [["Mg", "3a", 0, 0, 0], ["Cr", "3b", 0, 0, 0.5], ["F", "18f", 0.0164, 0.3966, 0.2468]], "relaxed_in": "r²SCAN+U (U = 1 eV on Cr)", "starting_structure": "a measured one from the Crystallography Open Database"}, "values": {"electronic_permittivity": 2.35, "refractive_index": 1.53, "principal_refractive_indices": [1.532, 1.532, 1.538], "birefringence": 0.006, "reflectance_below_the_gap": 0.044, "electronic_polarisability_Å3_per_formula_unit": 7.12, "electronic_permittivity_tensor": [[2.35, 0, 0], [0, 2.35, 0], [0, 0, 2.36]], "born_charges_e": [{"site": "Mg", "mean": 2.5, "tensor": [[2.44, -0.41, 0], [0.41, 2.44, 0], [0, 0, 2.62]]}, {"site": "Cr", "mean": 4.1, "tensor": [[4.1, 0.15, 0], [-0.15, 4.1, 0], [0, 0, 4.1]]}, {"site": "F", "mean": -1.1, "tensor": [[-1.11, -0.45, 0.5], [-0.53, -1.07, 0.49], [0.54, 0.47, -1.12]]}]}, "ground_state": {"method": "r²SCAN+U", "program": "dft", "energy_above_hull_meV_per_atom": 0, "magnetic_order": "ferromagnetic"}, "notes_on_the_results": {"notes": ["Where the gap without exact exchange is narrow or closed, as it is here, HSE06's electronic permittivity can be far off."]}, "run_times": {"this_property": ["HSE06 single point (8 atoms, 98 k-points, spin-polarised): 54 s on 16 vCPUs (AMD EPYC).", "HSE06 DFPT permittivity and Born charges with their ground state (8 atoms, 98 k-points, spin-polarised): 6.9 min on 16 vCPUs (Intel Xeon).", "Together these used 2.1 vCPU-hours."]}}